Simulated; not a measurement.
{"formula": "Sr2Cu(PO4)2", "space_group": "C2/m", "property": "refractive index and optical absorption", "method": {"name": "r²SCAN by independent particles, moved to HSE06's gap, without excitons, local fields, phonons or spin–orbit coupling", "program": "dft", "known_error": "We have no test on magnets, and in our tests on 54 other crystals with direct gaps over 1.2 eV, it missed the refractive index measured below the gap by 3% on average."}, "notes": ["The onsets share the error of HSE06's gap. In our tests on nine magnetic oxides of copper, HSE06's gap was always wider than the measured one, by 1.4 eV on average.", "The remaining notes are on the crystal's structure and ground state.", "r²SCAN can choose the wrong magnetic order, or give one to a crystal that really has none."], "caution": "Some of these results are doubtful; see the notes after them.", "structure": {"cell": {"a": 11.536, "b": 5.079, "c": 6.578, "beta": 106.5}, "sites": [["Sr", "4i", 0.3286, 0, 0.2839], ["Cu", "2a", 0, 0, 0], ["P", "4i", 0.3577, 0, 0.7914], ["O", "4i", 0.229, 0, 0.64], ["O", "4i", 0.4511, 0, 0.6696], ["O", "8j", 0.13, 0.2548, 0.0608]], "relaxed_in": "r²SCAN", "starting_structure": "a calculated one from the Open Quantum Materials Database"}, "values": {"refractive_index_at_long_wavelengths": 1.63, "electronic_permittivity": 2.65, "refractive_index_at_589_nm": 1.65, "refractive_index_at_589_nm_by_polarisation": {"at 11° from c": 1.59, "at 28° from a": 1.66, "along b": 1.69}, "birefringence_at_long_wavelengths": 0.073, "birefringence_at_589_nm": 0.091, "abbe_number": 44, "onset_of_direct_absorption_at_1_per_μm_eV": 4.26, "onset_above_band_gap_eV": 0.06, "onset_of_direct_absorption_at_10_per_μm_eV": 4.26, "direct_absorption_at_589_nm_per_μm": 0, "efficiency_of_an_ideal_solar_cell_0.5_μm_thick_by_direct_absorption_percent": 0.0}, "ground_state": {"method": "r²SCAN", "program": "dft", "energy_above_hull_meV_per_atom": 0, "magnetic_order": "antiferromagnetic"}, "notes_on_the_results": {"notes": ["Every transition is moved up by 2.31 eV, which makes the least direct gap 4.26 eV, as in HSE06. The band gap in HSE06 is 4.20 eV, and without phonons nothing is absorbed between the two.", "The transition across r²SCAN's least direct gap is weak: its Kane energy 2|p|²/m is 0.19 eV, as a mean over polarisations. No transition at that point up to 3.0 eV higher has a mean Kane energy of 1 eV. But absorption is strong just above that gap, so the transition across the least direct gap doesn't describe the edge.", "Some polarisation reaches 1 per μm at 4.26 eV, but from 4.44 to 4.89 eV none does, and only at 5.21 eV do they all. The first polarisation lies at 8° from b and the last at 25° from c, 83° apart. In between, the strongest absorption falls back to 0.00 per μm, at 4.55 eV.", "Up to 11 eV, the mean ε₂, smoothed by 0.1 eV, has peaks of 1.4 at 5.3 eV, 0.55 at 6.5 eV and 0.46 at 7.3 eV.", "The shift exceeds the gap that it corrects, so the strength of the absorption near the edge is uncertain. Where that absorption is strong, the index is uncertain too, even at long wavelengths. In a magnet one shift for all transitions is crude, and those within an ion's own shell, which colour many such crystals, are missing.", "A weaker band lies below the main absorption, and the onset at 1 per μm may be either's.", "The remaining notes are on the crystal's structure and ground state.", "The crystal's relaxation began in space group P-1 with 13 atoms in the primitive cell, and ended within 0.03 Å of the higher symmetry of space group C2/m.", "Without a U, the gap in r²SCAN of a compound with moments on an open d shell can be several times too narrow."]}, "run_times": {"this_property": ["HSE06 single point with band energies (26 atoms, 24 k-points, bands at 7 k-points, spin-polarised): 48 s on 16 vCPUs (AMD EPYC).", "r²SCAN single point with independent-particle optics (26 atoms, 108 k-points, 196 bands, k·p interpolation between the k-points, spin-polarised): 1.9 min on 16 vCPUs (AMD EPYC).", "r²SCAN single point with independent-particle optics (26 atoms, 108 k-points, 1 k-point for the optics, 58 empty bands, spin-polarised): 52 s on 16 vCPUs (AMD EPYC).", "Together these used 57 vCPU-minutes."]}}